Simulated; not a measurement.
{"formula": "RbGe3As3", "space_group": "Pnma", "property": "point defect", "of": {"defect": "Si on As's site", "site": ["As", "4c", 0.0409, 0.25, 0.8663]}, "method": {"name": "r²SCAN+rVV10 supercell at one k-point, searched from several starting structures in PBEsol, corrected for its size, and set against HSE06's band edges", "program": "VASP 6.6.1, with our DFT code for the band edges and the permittivity, and pydefect 0.10.1 for the correction", "known_error": "Twenty-four acceptors' levels were 0.26 eV from measured ones on average, and mostly too deep; formation energies were 0.5 eV off for Schottky and Frenkel pairs, nearly all in halides, and a like calculation of neutral oxygen vacancies was 0.8 eV off."}, "notes": ["Only the nearest neighbours are listed, so longer bonds may be left out."], "caution": "The crystal's structure or ground state is in some doubt; see the notes after the results.", "structure": {"cell": {"a": 9.999, "b": 3.823, "c": 19.118}, "sites": [["Rb", "4c", 0.2265, 0.25, 0.0424], ["Ge", "4c", 0.0181, 0.25, 0.6336], ["Ge", "4c", 0.311, 0.25, 0.342], ["Ge", "4c", 0.4117, 0.25, 0.7446], ["As", "4c", 0.0409, 0.25, 0.8663], ["As", "4c", 0.1156, 0.25, 0.4164], ["As", "4c", 0.2406, 0.25, 0.2209]], "relaxed_in": "r²SCAN+rVV10", "starting_structure": "a calculated one from the Materials Project"}, "values": {"host_band_gap_eV": 1.22, "stable_charges": [0, -1], "transition_levels": [{"charges": "0/-1", "above_valence_band_eV": 0.06, "below_conduction_band_eV": 1.16, "kind": "shallow acceptor"}], "formation_energy_with_fermi_level_at_valence_band_top_eV": {"0": 1.31, "-1": 1.37}, "formation_energy_with_fermi_level_in_mid_gap_eV": 0.76, "growth_for_these_energies": {"favours_the_defect": "most", "chemical_potentials_from_elements_at_0_K_eV": {"Si": -0.17, "As": -0.16}, "in_equilibrium_with": ["elemental Ge", "solid Rb₂Ge₃As₃ (structure by analogy)", "solid RbSi₃As₃ (structure by analogy)"]}}, "ground_state": {"method": "r²SCAN+rVV10", "program": "our DFT code", "energy_above_hull_meV_per_atom": 0, "magnetic_order": "none"}, "notes_on_the_results": {"notes": ["Charges from +1 to −1 were calculated, in a supercell of 84 atoms whose images lie 10.0 Å apart. There, at one mean-value k-point, away from Γ, VASP relaxed ten defect structures with PBEsol, and then, with r²SCAN+rVV10, the best at each charge that the defect held. A relaxation stops, often at its first step in the second functional, once it is predicted to gain under 4 meV more in the first or 8 meV in the second, and that gain is counted. One that runs out of steps may have up to 50 meV left. The size correction (after Kumagai and Oba) uses a static permittivity of 9.3 to 14.5 by axis. Of three sites it is on the one that is lowest at a charge of −1, by 0.13 and 0.43 eV in PBEsol. Its other charges were started only there, and on another site its levels may differ.", "Aligned by the mean electrostatic potential, HSE06's valence-band top lies 0.09 eV below r²SCAN+rVV10's, and its conduction-band bottom 0.19 eV above r²SCAN+rVV10's, whose gap is 0.94 eV with the supercell's settings. Unless it is said below, a deep level stays put while those edges move, so its depth changes by that edge's shift.", "The level (0/−1) is shallow: no deeper state of its hole was found by a search that began in PBEsol, and a hydrogen-like model with a calculated band mass of 0.65 free-electron masses binds it by roughly 0.06 eV.", "At a charge of −1, it has 3 Ge at 2.41 to 2.44 Å, where As had 3 Ge at 2.47 Å.", "The remaining notes are on the crystal's structure and ground state.", "At its size, the gap in r²SCAN+rVV10 is typically 20 to 40% too narrow, by our tests, and can be under half the real one."]}, "run_times": {"this_property": ["Our DFT code, r²SCAN single point (28 atoms, 12 k-points): 31 s on 4 vCPUs (Intel Xeon Platinum 8488C).", "Our DFT code, r²SCAN single point (28 atoms, 72 k-points): 12 s on 16 vCPUs (AMD EPYC).", "Our DFT code, r²SCAN single point with band energies, 2 runs (28 atoms): 16 s (32 k-points, bands at 4 k-points) and 25 s (12 k-points, bands at 46 k-points) on 16 vCPUs (AMD EPYC).", "Our DFT code, r²SCAN single point with band energies, 2 runs (28 atoms, 12 k-points): 27 s (bands at 15 k-points) and 34 s (bands at 7 k-points) on 4 vCPUs (Intel Xeon 6975P-C).", "Our DFT code, HSE06 single point with band energies (28 atoms, 18 k-points, bands at 4 k-points): 6.1 min on 32 vCPUs (AMD EPYC).", "Our DFT code, r²SCAN DFPT Γ-point phonons, permittivity and Born charges with their ground state (28 atoms, 32 k-points, 216-point k-mesh for the density and further k-points of its own for the field's response): 5.0 min on 32 vCPUs (AMD EPYC).", "pydefect, finite-size charge corrections, 9 runs: 2 to 3 s each on 4 vCPUs (AMD EPYC), summing to 25 s.", "Its runs, timed or not, include those on the perfect crystal, and any on an element, but not those behind its hull of competing phases."]}}